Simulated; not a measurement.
{"material": "amorphous SiO₂/largely crystalline HfO₂ with an oxide layer of 75% W and 25% Rb", "family": "dipole layers between amorphous silica and largely crystalline hafnia", "design": {"dopant": "W", "codopant": "Rb", "share": 25}, "added_cations_1e14_per_cm2": {"Rb": 1.81, "W": 5.44}, "method": "Learned potentials made this structure. NEP89 quenched the two films, and PET-MAD relaxed them, and then, with every mass set to 25 u, melted the middle of the stack at 5000 K, held it at 3200 K for 4.5 ps, cooled it to 1400 K in 9 ps and then to 100 K, and relaxed it. r²SCAN at 500 eV (PAW, Γ point, dipole correction) then relaxed it for up to 12 steps, towards 0.12 eV/Å. Atoms tagged 0 stayed where the potentials put them, and those tagged 2 moved as one body. The undoped stacks' and crystalline oxides' values were calculated beforehand in the DFT code, with the same PAW files. A threshold shift is the vacuum step of a blank, which is the same stack with a layer of HfO₂, less this stack's.", "check_against_measurements": "This method missed its check: for six elements, differences between mean shifts were 0.32 V off, where 0.25 was allowed and predicting no change gives 0.44. That supports a large change's direction, and not its size. The other quantities are unchecked. No measured shift was compared for Rb. No measured shift was compared for W.", "limits": "There is no silicon channel, gate metal or fixed charge, and the layer was put at the interface by hand. The potentials have no explicit long-range electrostatics. PET-MAD's energies favour large dipoles more than r²SCAN's do, so it probably exaggerates differences between layers. The slab's free faces can set its gap. The melt's height is fixed by an assumed volume for each oxide, which the added thickness mostly repeats.", "note": "This is one small glass. Its step scatters from glass to glass by 0.6 to 1.2 V, depending on the layer, so only the mean of many is a prediction. A state's shares are as the DFT code divides it among the atoms, and another division would give other shares.", "zero_of_the_shifts": "The blank only adds HfO₂ to HfO₂, which should shift nothing, yet its vacuum step lies 0.26 ± 0.05 V from that of the stack with no layer, for an unknown cause. So the zero of these shifts is unsure by about that much, and those from the blank were mostly more negative than the measured ones.", "threshold_shift_of_all_cells_V": {"mean": -0.943, "standard_error": 0.091, "cells": 125, "mean_from_the_stack_with_no_layer": -0.665}, "r2SCAN": {"vacuum_step_hafnia_less_silica_eV": -1.059, "slab_gap_eV": 3.135, "highest_filled_state_shares": {"O": 0.94, "Si": 0.0, "Hf": 0.05, "Rb": 0.0, "W": 0.0}, "lowest_empty_state_shares": {"O": 0.4, "Si": 0.01, "Hf": 0.04, "Rb": 0.0, "W": 0.56}, "threshold_shift_V": -0.292, "largest_force_left_eV_per_angstrom": 0.111, "dopants": {"Rb": {"effective_coordination_number": 5.77, "oxygen_bond_angstrom": 2.909, "share_of_its_oxygens_on_Si": 0.17, "share_of_its_oxygens_on_Hf": 0.5}, "W": {"effective_coordination_number": 4.25, "oxygen_bond_angstrom": 1.812, "share_of_its_oxygens_on_Si": 0.19, "share_of_its_oxygens_on_Hf": 0.5}}, "Si_O_Si_bridges": 45, "oxygens_on_one_Si": 6, "O_O_bonds": 0}, "structure_from_the_learned_potentials": {"cell_angstrom": [10.5, 10.5, 30.0], "elements": "O O O O Si O O Si O Si O Si O O O O O Si Si O O Si Si Si O Si O O O Si O O O Si Si O O O Si O Si O O Si O Si O O Si O O O O O Si O O O O O O Si O Si Si O O O Si O O Si O O Hf O O O O O Hf O Hf Hf O O O Hf Hf O Hf Hf O O Hf Hf O O O O O O O O O Hf O O Hf Hf O O O O O O O Hf O O O Hf Hf Hf O Hf Hf O O O Hf O O O Hf O O O Hf O Hf O Hf O O O O O O O O Rb O O W W O O O O Rb O O O O W W W O O W", "tags": "111010101100111010101010011111110101000001110000000000011001110011110001112212122212112122222111111122121221212212112121112111222212211221112122111111111111111111111111111", "positions_angstrom": [[2.923, 5.312, 11.442], [7.768, 7.407, 9.991], [9.169, 2.562, 12.191], [5.884, 2.443, 5.396], [9.212, 0.996, 12.62], [0.564, 1.267, 5.311], [6.707, 2.937, 11.996], [8.22, 1.629, 8.196], [9.218, 5.973, 8.831], [3.97, 5.455, 10.239], [4.979, 0.571, 7.162], [3.121, 4.092, 7.579], [9.398, 0.241, 11.173], [0.414, 9.636, 9.297], [1.886, 3.91, 13.673], [8.508, 2.124, 5.157], [0.32, 8.72, 12.334], [9.2, 8.319, 5.774], [1.526, 8.525, 8.91], [8.0, 7.351, 5.168], [5.533, 0.887, 9.753], [5.835, 0.018, 8.415], [1.083, 10.058, 12.843], [1.862, 1.843, 8.674], [3.276, 1.653, 5.528], [4.36, 8.003, 8.847], [8.213, 2.221, 9.732], [3.225, 4.973, 8.909], [9.854, 6.436, 11.505], [0.707, 7.289, 11.671], [8.137, 4.686, 10.862], [1.34, 7.426, 10.148], [7.012, 6.582, 7.445], [8.77, 6.076, 10.376], [3.934, 6.487, 6.066], [3.086, 8.97, 9.105], [9.583, 1.3, 7.393], [5.411, 6.386, 5.372], [4.66, 1.943, 6.346], [0.157, 7.94, 5.124], [6.974, 6.236, 5.843], [1.511, 0.284, 11.452], [3.111, 1.665, 9.65], [8.069, 3.103, 11.106], [1.915, 0.639, 7.582], [9.534, 1.0, 5.79], [1.792, 3.168, 7.711], [2.84, 7.321, 5.207], [8.152, 7.243, 8.405], [7.395, 0.229, 8.008], [2.162, 9.77, 5.321], [4.149, 7.168, 7.508], [7.429, 4.682, 5.525], [3.195, 5.057, 6.291], [1.643, 8.293, 5.704], [4.29, 2.214, 11.84], [4.537, 6.959, 10.063], [9.048, 9.944, 5.522], [7.467, 2.858, 7.438], [6.359, 8.605, 12.096], [5.185, 4.454, 10.614], [5.214, 3.541, 11.957], [4.41, 3.12, 7.435], [1.981, 0.748, 5.937], [4.213, 1.104, 10.672], [0.533, 1.742, 9.589], [5.653, 8.948, 8.68], [7.905, 0.542, 13.436], [7.337, 3.072, 5.83], [9.196, 7.953, 7.377], [1.437, 8.235, 7.301], [0.295, 0.337, 10.361], [7.226, 7.568, 17.356], [9.462, 2.078, 19.799], [2.327, 0.525, 24.448], [0.575, 6.923, 24.872], [4.131, 1.828, 17.274], [2.331, 9.771, 22.863], [7.39, 0.88, 21.332], [5.828, 9.779, 22.86], [9.326, 0.526, 24.446], [5.828, 7.252, 23.061], [9.109, 0.247, 20.754], [5.827, 0.528, 24.444], [0.81, 5.538, 20.649], [0.658, 0.483, 20.877], [5.827, 2.002, 23.054], [9.972, 9.479, 17.221], [7.578, 8.365, 23.344], [7.578, 4.483, 24.817], [5.827, 5.778, 24.449], [0.579, 3.111, 23.346], [4.079, 4.482, 24.82], [0.684, 3.206, 21.203], [7.837, 7.743, 19.335], [2.436, 8.13, 15.036], [5.953, 7.513, 15.047], [5.274, 3.688, 18.96], [6.873, 2.074, 15.595], [0.789, 8.62, 15.976], [0.578, 4.481, 24.817], [9.328, 7.247, 23.051], [9.745, 7.729, 18.192], [7.581, 6.925, 24.871], [7.55, 8.681, 21.194], [7.578, 3.115, 23.343], [2.328, 7.244, 23.058], [0.6, 8.424, 21.167], [4.076, 8.363, 23.348], [9.418, 4.319, 20.617], [7.578, 9.733, 24.819], [0.576, 9.731, 24.814], [7.55, 3.794, 21.133], [2.328, 1.994, 23.056], [1.196, 5.796, 17.945], [6.254, 6.375, 19.912], [4.075, 6.924, 24.876], [5.746, 4.608, 20.7], [9.329, 1.997, 23.056], [2.499, 3.237, 19.148], [0.662, 0.243, 18.046], [2.426, 4.386, 20.81], [4.077, 3.114, 23.345], [0.552, 7.139, 19.578], [4.148, 3.256, 21.259], [0.908, 1.792, 19.285], [2.327, 5.774, 24.449], [5.827, 4.53, 22.862], [4.077, 1.674, 24.872], [4.079, 9.732, 24.821], [4.401, 7.426, 19.528], [7.576, 1.676, 24.869], [9.325, 9.775, 22.861], [5.514, 10.385, 14.089], [6.022, 10.041, 20.816], [9.328, 4.524, 22.86], [0.577, 1.672, 24.875], [2.402, 8.142, 19.335], [2.211, 9.684, 20.73], [9.208, 4.449, 18.499], [9.327, 5.777, 24.443], [8.669, 9.748, 19.078], [0.578, 8.36, 23.343], [2.33, 4.523, 22.864], [4.629, 6.938, 17.602], [5.837, 8.835, 19.154], [9.878, 4.978, 15.74], [0.688, 2.913, 17.33], [1.558, 6.691, 12.942], [2.946, 6.08, 14.984], [0.008, 0.591, 13.532], [2.276, 1.643, 15.346], [3.959, 7.823, 13.286], [4.632, 4.423, 13.222], [0.028, 4.581, 17.295], [7.116, 0.439, 15.18], [3.851, 5.804, 20.606], [4.147, 8.869, 21.179], [8.699, 10.428, 15.933], [5.397, 1.035, 19.611], [6.966, 4.904, 15.663], [2.299, 9.781, 13.826], [2.857, 0.84, 19.698], [6.196, 9.988, 16.498], [3.835, 8.86, 16.127], [4.195, 2.18, 18.947], [2.858, 5.266, 13.361], [4.953, 9.215, 12.804], [4.089, 10.18, 11.472], [9.037, 6.362, 20.23], [5.627, 8.162, 16.609]]}, "structure_after_r2SCAN": {"cell_angstrom": [10.5, 10.5, 30.0], "elements": "O O O O Si O O Si O Si O Si O O O O O Si Si O O Si Si Si O Si O O O Si O O O Si Si O O O Si O Si O O Si O Si O O Si O O O O O Si O O O O O O Si O Si Si O O O Si O O Si O O Hf O O O O O Hf O Hf Hf O O O Hf Hf O Hf Hf O O Hf Hf O O O O O O O O O Hf O O Hf Hf O O O O O O O Hf O O O Hf Hf Hf O Hf Hf O O O Hf O O O Hf O O O Hf O Hf O Hf O O O O O O O O Rb O O W W O O O O Rb O O O O W W W O O W", "tags": "111010101100111010101010011111110101000001110000000000011001110011110001112212122212112122222111111122121221212212112121112111222212211221112122111111111111111111111111111", "positions_angstrom": [[2.962, 5.265, 11.402], [7.788, 7.38, 9.994], [9.21, 2.503, 12.2], [5.884, 2.443, 5.396], [9.272, 0.937, 12.634], [0.564, 1.267, 5.311], [6.747, 2.893, 11.974], [8.22, 1.629, 8.196], [9.224, 5.962, 8.801], [4.02, 5.432, 10.217], [4.979, 0.571, 7.162], [3.121, 4.092, 7.579], [9.438, 0.186, 11.185], [0.432, 9.611, 9.298], [1.923, 3.761, 13.556], [8.508, 2.124, 5.157], [0.378, 8.664, 12.341], [9.2, 8.319, 5.774], [1.542, 8.505, 8.912], [8.0, 7.351, 5.168], [5.546, 0.893, 9.744], [5.835, 0.018, 8.415], [1.155, 9.993, 12.847], [1.862, 1.843, 8.674], [3.276, 1.653, 5.528], [4.372, 7.996, 8.846], [8.249, 2.188, 9.735], [3.251, 4.975, 8.897], [9.89, 6.407, 11.479], [0.75, 7.24, 11.665], [8.199, 4.642, 10.846], [1.374, 7.394, 10.136], [7.012, 6.582, 7.445], [8.801, 6.046, 10.356], [3.934, 6.487, 6.066], [3.099, 8.962, 9.104], [9.583, 1.3, 7.393], [5.411, 6.386, 5.372], [4.66, 1.943, 6.346], [0.157, 7.94, 5.124], [6.974, 6.236, 5.843], [1.554, 0.232, 11.448], [3.121, 1.663, 9.638], [8.122, 3.063, 11.114], [1.915, 0.639, 7.582], [9.534, 1.0, 5.79], [1.792, 3.168, 7.711], [2.84, 7.321, 5.207], [8.152, 7.243, 8.405], [7.395, 0.229, 8.008], [2.162, 9.77, 5.321], [4.149, 7.168, 7.508], [7.429, 4.682, 5.525], [3.195, 5.057, 6.291], [1.643, 8.293, 5.704], [4.318, 2.189, 11.818], [4.567, 6.946, 10.056], [9.048, 9.944, 5.522], [7.467, 2.858, 7.438], [6.418, 8.568, 12.019], [5.233, 4.426, 10.583], [5.264, 3.502, 11.921], [4.41, 3.12, 7.435], [1.981, 0.748, 5.937], [4.219, 1.085, 10.653], [0.549, 1.717, 9.605], [5.661, 8.946, 8.678], [7.975, 0.435, 13.441], [7.337, 3.072, 5.83], [9.196, 7.953, 7.377], [1.437, 8.235, 7.301], [0.327, 0.305, 10.37], [7.44, 7.186, 17.278], [9.761, 1.709, 19.763], [2.632, 0.093, 24.38], [0.88, 6.492, 24.804], [4.382, 1.386, 17.211], [2.636, 9.34, 22.796], [7.669, 0.46, 21.29], [6.133, 9.347, 22.793], [9.631, 0.094, 24.378], [6.132, 6.82, 22.993], [9.388, -0.135, 20.701], [6.132, 0.097, 24.377], [1.138, 5.062, 20.403], [0.946, 0.042, 20.8], [6.132, 1.57, 22.987], [10.121, 9.172, 17.179], [7.883, 7.934, 23.276], [7.883, 4.051, 24.75], [6.132, 5.346, 24.381], [0.884, 2.679, 23.278], [4.384, 4.051, 24.753], [1.005, 2.778, 21.151], [8.101, 7.317, 19.267], [2.573, 7.953, 14.964], [6.06, 6.899, 15.007], [5.591, 3.236, 18.876], [6.979, 1.695, 15.79], [0.922, 8.359, 15.907], [0.882, 4.049, 24.75], [9.633, 6.815, 22.984], [9.973, 7.414, 18.154], [7.885, 6.494, 24.803], [7.838, 8.24, 21.128], [7.883, 2.684, 23.276], [2.632, 6.812, 22.99], [0.908, 7.969, 21.09], [4.381, 7.932, 23.28], [9.714, 3.893, 20.539], [7.883, 9.302, 24.751], [0.881, 9.299, 24.747], [7.853, 3.378, 21.072], [2.632, 1.562, 22.989], [1.286, 5.441, 17.731], [6.561, 5.904, 19.795], [4.38, 6.492, 24.808], [6.053, 4.16, 20.632], [9.634, 1.565, 22.989], [2.816, 2.809, 19.074], [0.88, -0.14, 17.998], [2.734, 3.941, 20.753], [4.382, 2.683, 23.278], [0.825, 6.729, 19.451], [4.459, 2.795, 21.175], [1.206, 1.387, 19.234], [2.632, 5.343, 24.382], [6.132, 4.098, 22.795], [4.382, 1.242, 24.804], [4.384, 9.301, 24.753], [4.68, 6.982, 19.494], [7.881, 1.244, 24.802], [9.63, 9.343, 22.793], [5.579, 10.199, 14.076], [6.322, 9.605, 20.753], [9.633, 4.092, 22.792], [0.882, 1.241, 24.808], [2.697, 7.703, 19.26], [2.496, 9.244, 20.663], [9.339, 4.047, 18.43], [9.632, 5.345, 24.376], [8.856, 9.408, 19.031], [0.883, 7.929, 23.275], [2.635, 4.091, 22.797], [4.858, 6.445, 17.567], [6.105, 8.374, 19.117], [9.926, 4.41, 15.654], [0.901, 2.523, 17.335], [1.616, 6.613, 12.916], [2.976, 5.904, 14.942], [0.087, 0.539, 13.526], [2.529, 1.578, 15.24], [4.068, 7.709, 13.233], [4.661, 4.355, 13.187], [0.147, 4.15, 17.203], [7.255, 0.128, 15.187], [4.176, 5.358, 20.584], [4.435, 8.437, 21.118], [8.87, 10.131, 15.859], [5.702, 0.573, 19.504], [6.948, 4.349, 16.472], [2.393, 9.683, 13.802], [3.144, 0.407, 19.63], [6.397, 9.492, 16.361], [4.032, 8.448, 16.114], [4.49, 1.73, 18.884], [2.89, 5.137, 13.307], [4.995, 9.143, 12.722], [4.104, 10.152, 11.433], [9.349, 5.949, 20.16], [5.798, 7.658, 16.516]]}, "run_times": ["melt and quench of 2 cells with the learned potential PET-MAD, 64 runs (171 atoms): 2,789 to 5,677 s each on 4 vCPUs (AMD EPYC, Intel Xeon).", "r²SCAN relaxation, 128 runs (171 atoms): 146 to 1,477 s each on 16 vCPUs (AMD EPYC, Intel Xeon).", "HSE06 single point, 4 runs (171 atoms): 483 to 1,180 s each on 16 vCPUs (AMD EPYC, Intel Xeon)."]}